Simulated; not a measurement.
{"title": "Selective deposition: a molecule's loss from a full layer of HexSH [hexanethiol] on bare Cu(111), by H₂O [water]", "notation": "A star marks what is bound to the surface. Where an atom or a bond is called the face's, it may be the layer's.", "scope": "Only a few sorts of loss were searched, and “the by-product” is whatever leaves the layer. The co-reactant has to react within the layer. Any that splits elsewhere on the metal and diffuses in is left out. No other isomer of what leaves was searched.", "series": [{"series": "Selective deposition: a molecule's loss from a layer of HexSH [hexanethiol] on each surface, by H₂O [water]", "what_changes": "the surface"}, {"series": "Selective deposition: a molecule's loss from a layer of each inhibitor on bare Cu(111), by H₂O [water]", "what_changes": "the inhibitor"}, {"series": "Selective deposition: a molecule's loss from a layer of HexSH [hexanethiol] on bare Cu(111), by each co-reactant", "what_changes": "the co-reactant"}], "method": {"slab": "The slab was cut from the bulk crystal, with 4 atomic layers. The lowest 2 are held at the bulk's places. Its pattern was then repeated in a wider cell. It carries a layer of C₆H₁₃S from HexSH, held by S–Cu bonds (HexSH → C₆H₁₃S* + ½ H₂), with 9 in the cell, or 6.1 per nm². Learned potentials proposed that packing, and it's full by our own criterion. For each sort of loss up to three molecules were tried, from the half that the potential finds better held (or the nearest pairs, for a disulfide), and the easiest is given. A weaker one may go sooner, and the last ones later. For this record DFT relaxed all but the 54 held atoms of the slab's 288 (Cu₁₀₈C₅₄H₁₁₇S₉), in a periodic cell of 13.08 by 13.08 Å at 120° (1.48 nm²) that is 32.5 Å high.", "dft": "Plane-wave PAW DFT, with a cutoff of 540 eV (around which the plane waves fade out), a 2×2 mesh of k-points shifted from Γ by 0.5 and 0.5 of a step, Gaussian smearing of 0.2 eV and a dipole correction. Each gas is one molecule in a box, at the same cutoff. Structures were converged on r²SCAN+rVV10's own forces, to 0.03 eV/Å unless a doubt says otherwise, by our optimiser, in which a learned potential only chooses the next point. Each energy is then a single point with a search for lower electronic states, magnetic ones included. The values in optB88-vdW, rev-vdW-DF2 and RPBE are such single points on r²SCAN+rVV10's structures, and not those methods' own minima or saddles. RPBE has no dispersion term, so can put a state that dispersion binds, as it does a large adsorbed molecule, far too high.", "search_for_poses": "The bound state is the lowest unreacted one that the searches for reactions met, so only places near the reacting sites were tried.", "search_for_reactions": "The sorts of reaction were chosen by rule, from the molecule's groups and the face's sites. Each was searched with the potential PET-MAD (PET-MAD-S 1.6, learned from r²SCAN without spin), with D3(BJ) added, from many docked starts at a few sites of each kind, by climbing from half-made bonds and by driving them. DFT followed the likeliest paths of the likeliest sorts, going by their tops and by how firmly their products are held. A product is its own path's, and a lower one may lie at another site. A saddle has a negative curvature in DFT, and was followed down on both sides. No barrier was searched for between the gas, the bound state and a path's own start. A lower path, or another reaction altogether, may exist.", "warnings": "The optimiser's points go through the program's interface for dynamics, which can warn of a trajectory's energy whenever the search jumps to an unrelated structure. A real change of electronic state at a given structure shows against its single point, and is then listed as a doubt.", "states": "All of these are r²SCAN+rVV10's, unless a key names another method. An atom's number is its place in the cell, and a bonded neighbour is any atom within about 1.3 times the sum of the covalent radii, which at a saddle can be a mere contact. Energies count from the surface before the step, with any arriving gas far away. An imaginary wavenumber is from DFT's curvature along a direction that the optimiser's model gave, so its size is a lower limit. Where a molecule has no bound empty level, its LUMO is a state of its box. The dipole is the whole cell's, and is positive where its positive end is on top. Lists of vibrations hold the other atoms still, and so can give a smaller imaginary one. Positions are those of the molecule and the atoms that hold it, with the vacuum along +z."}, "known_errors": ["This method's transition states missed our check against measurements: r²SCAN+rVV10 put 18 of 19, mostly of small molecules on silicon and metals, lower against the gas than experiments do, and was off by 0.38 eV on average (76% of their mean size, or 3.7 decades in a rate at 250 °C), and rev-vdW-DF2 by 0.30 eV (59%). A second check judged r²SCAN+rVV10's mean errors by pass marks that we fixed beforehand. Its measurements are mostly of small molecules, and its desorptions mostly of weakly bound ones, near 200 K. The 55 free-energy barriers to desorption from metals were 22% off, mostly too high, which passes, but is no better than guessing one value for all (rev-vdW-DF2 was 30% off, mostly too low, and misses). Without Au and Ag r²SCAN+rVV10's error is 32%, which would miss. The 31 on bare oxides and graphite were 18% off, which passes (rev-vdW-DF2 was 29% off, and misses). The 20 prefactors of desorption were 1.5 decades off, mostly too high, which only just passes, but is no better than guessing one value for all. The 16 free-energy barriers to a first reaction on metals were 26% off, mostly too low, which misses (rev-vdW-DF2 was 26% off, mostly too low, and misses). The 14 free-energy barriers to a layer's decomposition on metals were 51% off, mostly too high, which misses, and is no better than guessing one value for all (rev-vdW-DF2 was 50% off, and misses). The worst was four times too high, in a perfect layer that left its fragments no free site, and 3 more layers gave no value. The 10 chances that a precursor reacts at a collision were 4.2 decades off, too high in 8, which misses, and is no better than guessing one value for all (rev-vdW-DF2 was 4.0 decades off, too high in 8, and misses). About half of those references are our estimates from the dose that saturates a face, whereas the calculation is for its best site. The 12 chances that H₂ or CH₄ reacts at a collision with a metal were 1.6 decades off, too high in 12, which passes (rev-vdW-DF2 was 1.0 decades off, too high in 10, and passes). The 43 full layers' densities were 27% off, which misses. On metals the outcome was right for 42 of 43 molecules that react on heating, and 18 of 27 that leave whole, which misses. Another 5 of its slowest cases hadn't ended. No rate was checked for a precursor of Mo, Ru or Hf, on a native oxide, or for any precursor on a layer.", "Outside the rates, energies are electronic ones, extrapolated to no smearing, with no zero-point, thermal or entropy terms and no spin–orbit coupling. They hold for this slab and coverage, and the slab's size wasn't varied for this case.", "The layer is one small, perfect patch, and its neighbours' rearranging adds noise to every energy. A molecule beside a gap, a step or an earlier loss may go much sooner. One that has made further bonds to the face or to its neighbours, which this layer leaves out, may go much later.", "These are calculated steps on ideal slabs, and no forecast of whether or where a film grows, even where the methods agree. A rule that we built on such steps called 22 of 50 published cases of selective deposition rightly (44%), where always saying “no selectivity” gets 25."], "reactions": [{"sort": "the group's replacement by the co-reactant", "equation": "C₆H₁₃S* + H₂O → HexSH + OH*", "reacting_bonds": {"where_the_path's_search_began": "at a Cu atom bonded to nine Cu and one S, for the first molecule that was tried", "bonds_to_form": ["H290–S235"], "bonds_to_break": ["O289–H290"], "pairs_that_the_search_drew_together": ["O289–Cu100"], "bonds_free_to_break_or_stay": ["S235–Cu96", "S235–Cu100", "S235–Cu101"]}, "outcome": "One saddle was found on the path.", "values": [{"quantity": "energy of the highest saddle, from the reactants apart", "eV": {"r²SCAN+rVV10": 1.18, "optB88-vdW": 1.15, "rev-vdW-DF2": 1.22, "RPBE": 2.01}, "agreement": "The slab's 3 methods with dispersion agree on the sign, and span 0.07 eV, or 6% of r²SCAN+rVV10's value. RPBE, without dispersion, has the same sign as r²SCAN+rVV10."}, {"quantity": "largest rise to a saddle on the path itself", "definition": "The energy of the saddle less that of the path's start. That minimum lies above the reactants apart, so the rise from the gas is larger.", "eV": {"r²SCAN+rVV10": 0.85, "optB88-vdW": 0.76, "rev-vdW-DF2": 0.79, "RPBE": 0.74}, "agreement": "The slab's 3 methods with dispersion span 0.09 eV, or 11% of r²SCAN+rVV10's value."}, {"quantity": "reaction energy with all the products on the surface, from the reactants apart", "eV": {"r²SCAN+rVV10": 1.18, "optB88-vdW": 1.14, "rev-vdW-DF2": 1.22, "RPBE": 2.02}, "agreement": "The slab's 3 methods with dispersion agree on the sign, and span 0.08 eV, or 7% of r²SCAN+rVV10's value. RPBE, without dispersion, has the same sign as r²SCAN+rVV10."}, {"quantity": "reaction energy with the by-product in the gas, from the reactants apart", "eV": {"r²SCAN+rVV10": 1.88, "optB88-vdW": 2.02, "rev-vdW-DF2": 1.76, "RPBE": -0.42}, "agreement": "The slab's 3 methods with dispersion agree on the sign, and span 0.26 eV, or 14% of r²SCAN+rVV10's value. RPBE, without dispersion, has the opposite sign to r²SCAN+rVV10."}, {"quantity": "desorption energy of the by-product, which includes the surface's relaxation afterwards, with no barrier searched for", "eV": {"r²SCAN+rVV10": 0.71, "optB88-vdW": 0.87, "rev-vdW-DF2": 0.54, "RPBE": -2.44}, "agreement": "The slab's 3 methods with dispersion agree on the sign, and span 0.33 eV, or 46% of r²SCAN+rVV10's value. RPBE, without dispersion, has the opposite sign to r²SCAN+rVV10."}], "states": [{"state": "the path's start", "is": "a minimum", "energy_eV": 0.33, "lengths_Å": {"H290–S235": 1.98, "O289–H290": 0.99, "O289–Cu100": 2.26, "S235–Cu96": 2.33, "S235–Cu100": 3.4, "S235–Cu101": 2.42}, "bonded_neighbours_Å": {"Cu96": "S235 2.33, 9 Cu at 2.48 to 2.57", "Cu100": "9 Cu at 2.48 to 2.57", "Cu101": "S235 2.42, 9 Cu at 2.44 to 2.60", "S235": "C234 1.85, Cu96 2.33, Cu97 2.34, Cu101 2.42", "O289": "H291 0.98, H290 0.99", "H290": "O289 0.99"}, "bader_charges_e": {"Cu96": 0.11, "Cu100": 0.15, "Cu101": 0.08, "S235": -0.51, "O289": -1.2, "H290": 0.57, "sum over the atoms from the gas": -0.05}, "work_function_eV": 2.96, "dipole_e_Å": 1.62, "other_bonds_since_the_reactants": "Cu97–S235 formed"}, {"state": "the saddle", "is": "a saddle", "energy_eV": 1.18, "lengths_Å": {"H290–S235": 1.4, "O289–H290": 1.62, "O289–Cu100": 1.99, "S235–Cu96": 2.37, "S235–Cu100": 3.09, "S235–Cu101": 2.62}, "angles_deg": {"O289–H290–S235": 155, "Cu96–S235–H290": 91, "Cu100–S235–H290": 47, "Cu101–S235–H290": 92}, "imaginary_wavenumber_per_cm": 139, "bonded_neighbours_Å": {"Cu96": "S235 2.37, 9 Cu at 2.45 to 2.57", "Cu100": "O289 1.99, 9 Cu at 2.43 to 2.55", "Cu101": "9 Cu at 2.45 to 2.52, S235 2.62", "S235": "H290 1.40, C234 1.83, Cu96 2.37, Cu101 2.62", "O289": "H291 0.98, Cu100 1.99, Cu99 2.20", "H290": "S235 1.40"}, "bader_charges_e": {"Cu96": 0.11, "Cu100": 0.19, "Cu101": 0.05, "S235": -0.23, "O289": -1.18, "H290": 0.22}, "work_function_eV": 2.93, "dipole_e_Å": 1.64, "other_bonds_since_the_reactants": "Cu99–O289 formed, and Cu99–S155 parted"}, {"state": "the path's end", "is": "a minimum", "energy_eV": 1.18, "lengths_Å": {"H290–S235": 1.37, "O289–H290": 1.8, "O289–Cu100": 1.98, "S235–Cu96": 2.37, "S235–Cu100": 3.1, "S235–Cu101": 2.68}, "bonded_neighbours_Å": {"Cu96": "S235 2.37, 9 Cu at 2.45 to 2.57", "Cu100": "O289 1.98, 9 Cu at 2.43 to 2.55", "Cu101": "9 Cu at 2.44 to 2.52, S235 2.68", "S235": "H290 1.37, C234 1.83, Cu96 2.37, Cu101 2.68", "O289": "H291 0.98, Cu100 1.98, Cu99 2.09", "H290": "S235 1.37"}, "bader_charges_e": {"Cu96": 0.1, "Cu100": 0.2, "Cu101": 0.04, "S235": -0.14, "O289": -1.19, "H290": 0.13}, "work_function_eV": 2.91, "dipole_e_Å": 1.66, "other_bonds_since_the_reactants": "Cu99–O289 formed, and Cu99–S155 parted"}, {"state": "the surface after the step", "is": "a minimum", "lengths_Å": {"O289–Cu100": 2.03}, "bonded_neighbours_Å": {"Cu96": "O289 2.03, 9 Cu at 2.44 to 2.59", "Cu100": "O289 2.03, 9 Cu at 2.45 to 2.59", "Cu101": "O289 2.03, 9 Cu at 2.45 to 2.59", "O289": "H291 0.96, Cu101 2.03, Cu96 2.03, Cu100 2.03"}, "bader_charges_e": {"Cu96": 0.22, "Cu100": 0.21, "Cu101": 0.21, "O289": -1.21}, "work_function_eV": 3.03, "dipole_e_Å": 1.56, "other_bonds_since_the_reactants": "Cu96–O289 and Cu101–O289 formed, and Cu87–S255 parted"}, {"state": "the leaving gas", "is": "a molecule of C₆H₁₄S", "lengths_Å": {"H290–S235": 1.34}, "bonded_neighbours_Å": {"S235": "H290 1.34, C234 1.82", "H290": "S235 1.34"}, "bader_charges_e": {"S235": 0.0, "H290": -0.06}, "homo_lumo_gap_eV": {"r²SCAN+rVV10": 5.35}}], "vibrations_at_its_top": {"method": "r²SCAN+rVV10, harmonic, with imaginary wavenumbers written as negative", "moving_atoms": "C6H16OS", "zero_point_energy_less_the_reactants_eV": 0.01, "wavenumbers_per_cm": [3466, 3116, 3086, 3071, 3048, 3040, 3033, 3018, 3006, 3004, 3001, 2995, 2994, 2985, 2978, 1903, 1496, 1488, 1487, 1476, 1464, 1461, 1442, 1397, 1386, 1371, 1330, 1328, 1322, 1305, 1267, 1257, 1216, 1206, 1178, 1160, 1127, 1079, 1067, 1065, 1044, 1033, 1018, 970, 900, 888, 859, 795, 783, 738, 735, 705, 548, 456, 425, 387, 286, 270, 257, 226, 208, 185, 162, 150, 141, 125, 114, 92, 77, 69, 55, -132]}, "positions_Å": {"the saddle": "Cu96 -1.44 10.08 12.18; Cu99 -3.61 6.29 12.20; Cu100 -1.46 7.54 12.05; Cu101 0.72 8.79 12.06; C229 -1.20 9.19 22.01; C230 -1.65 9.94 20.77; C231 -1.20 9.28 19.48; C232 -1.61 10.04 18.23; C233 -1.06 9.40 16.96; C234 -1.38 10.20 15.72; S235 -0.52 9.47 14.27; H236 -1.54 9.68 22.93; H237 -0.11 9.12 22.05; H238 -1.58 8.16 22.01; H239 -1.27 10.97 20.80; H240 -2.75 10.03 20.77; H241 -0.11 9.17 19.49; H242 -1.59 8.26 19.43; H243 -1.24 11.07 18.29; H244 -2.70 10.11 18.17; H245 -1.45 8.38 16.85; H246 0.03 9.29 17.05; H247 -2.45 10.22 15.49; H248 -1.04 11.23 15.79; O289 -2.42 7.27 13.78; H290 -1.26 8.29 14.29; H291 -3.11 7.90 14.06", "the surface after the step": "Cu96 -1.47 10.09 12.12; Cu100 -1.48 7.50 12.16; Cu101 0.77 8.80 12.16; O289 -0.74 8.82 13.52; H291 -0.91 9.10 14.42"}}], "rates": {"about": "Rates are by transition-state theory, from each named method's energies on r²SCAN+rVV10's structures, with a value for each temperature. The spread is the range of the methods' logarithms. rev-vdW-DF2 and optB88-vdW are close kin, so their agreement shows little. Gases are ideal, with their translation, rigid rotation, symmetry number and spin. Calculated vibrations are r²SCAN+rVV10's harmonic ones, of the whole molecule and of the surface's light atoms that it engages. A small imaginary one counts as real, and any under 50 cm⁻¹ is raised to that. Every site is taken to cover 0.2 nm², to match the calculated one, to ignore its neighbours and to trap each molecule that strikes it while it's empty. Desorption follows from that by detailed balance. “At once” marks a constant over kT/h, about 10¹³ s⁻¹, where this theory fails and no spread is given. A reaction's rate is how fast an unreacted site is converted for good, if that were its only reaction. A layer's group that leaves as a molecule counts as lost only once it's in the gas. The rate includes the wait for a molecule, so it can't exceed the collisions, and methods that all reach that limit may still differ on the barrier. Tunnelling, other conformers and a weakly bound molecule's free gliding are left out, so the spread isn't the whole error. These are single steps on an ideal face, and not rates of growth.", "celsius": [150, 250, 350, 450], "gas_pressure_Pa": 10, "log10_collisions_with_a_site_per_second": [4.8, 4.7, 4.7, 4.7], "reactions": [{"equation": "C₆H₁₃S* + H₂O → HexSH + OH*", "vibrations": "calculated", "log10_reverse_rate_constant_per_second": {"r²SCAN+rVV10": [12.8, 12.8, 12.8, 12.8], "rev-vdW-DF2": [12.9, 12.9, 12.8, 12.8], "optB88-vdW": [12.8, 12.8, 12.8, 12.8], "spread": [0.1, 0.1, 0.0, 0.0]}, "desorption_of_its_by_product": {"log10_rate_constant_per_second": {"r²SCAN+rVV10": [12.8, "at once", "at once", "at once"], "rev-vdW-DF2": ["at once", "at once", "at once", "at once"], "optB88-vdW": [10.8, 12.6, "at once", "at once"]}}, "log10_chance_that_a_colliding_molecule_reacts_before_it_leaves": {"r²SCAN+rVV10": [-18.3, -15.3, -13.5, -12.1], "rev-vdW-DF2": [-18.5, -15.7, -13.8, -12.4], "optB88-vdW": [-19.6, -15.4, -13.2, -11.9], "spread": [1.3, 0.4, 0.6, 0.5]}, "log10_rate_per_site_per_second": {"r²SCAN+rVV10": [-13.5, -10.6, -8.8, -7.4], "rev-vdW-DF2": [-13.7, -11.0, -9.1, -7.7], "optB88-vdW": [-14.8, -10.7, -8.5, -7.2], "spread": [1.3, 0.4, 0.6, 0.5]}}]}, "notes_on_the_results": {"doubts": ["No bound state of the whole molecule was found."]}, "run_times": ["r²SCAN+rVV10 relaxation, with the learned potential PET-MAD choosing the steps, 5 runs (270 to 291 atoms): 271 to 1,355 s each on 16 vCPUs (AMD EPYC, Intel Xeon).", "r²SCAN+rVV10 single point, with a search for lower electronic states, 8 runs (270 to 291 atoms): 1,677 to 3,423 s each on 16 vCPUs (AMD EPYC, Intel Xeon).", "r²SCAN+rVV10 relaxation of a molecule in the DFT code, with the learned potential PET-MAD choosing the steps, 2 runs (3 to 21 atoms): 14 to 43 s each on 8 vCPUs (AMD EPYC).", "r²SCAN+rVV10 single point of a molecule in the DFT code, with a search for lower electronic states, 2 runs (3 to 21 atoms): 15 to 40 s each on 8 vCPUs (AMD EPYC).", "search for the step's paths with the learned potential PET-MAD and D3(BJ) (291 atoms): 11,040 s on 32 vCPUs (AMD EPYC).", "r²SCAN+rVV10 search for saddles and their ends in the DFT code, with the learned potential PET-MAD choosing the steps (291 atoms): 2,016 s on 16 vCPUs (AMD EPYC).", "anneals by molecular dynamics, and relaxations with a learned potential, and not DFT (270 atoms): 66 s on one shared H100.", "rev-vdW-DF2 single point of a molecule in the DFT code, with a search for lower electronic states, 2 runs (3 to 21 atoms): 9 to 25 s each on 8 vCPUs (AMD EPYC).", "optB88-vdW single point of a molecule in the DFT code, with a search for lower electronic states, 2 runs (3 to 21 atoms): 16 to 28 s each on 8 vCPUs (AMD EPYC).", "RPBE single point of a molecule in the DFT code, with a search for lower electronic states, 2 runs (3 to 21 atoms): 6 to 14 s each on 8 vCPUs (AMD EPYC).", "rev-vdW-DF2 single point, with a search for lower electronic states (288 atoms): 1,005 s on 16 vCPUs (AMD EPYC).", "optB88-vdW single point, with a search for lower electronic states (288 atoms): 2,137 s on 16 vCPUs (Intel Xeon).", "RPBE single point, with a search for lower electronic states (288 atoms): 4,085 s on 16 vCPUs (Intel Xeon).", "a run of the DFT code that needed more memory (291 atoms): 1,688 s on 16 vCPUs (AMD EPYC).", "rev-vdW-DF2 single points on 4 structures in the DFT code, with a search for lower electronic states (291 atoms): 8,732 s on 32 vCPUs (Intel Xeon).", "optB88-vdW single points on 4 structures in the DFT code, with a search for lower electronic states (291 atoms): 13,957 s on 16 vCPUs (Intel Xeon).", "RPBE single points on 4 structures in the DFT code, with a search for lower electronic states (291 atoms): 9,157 s on 16 vCPUs (Intel Xeon).", "r²SCAN+rVV10 force constants by finite differences in the DFT code, 9 runs (270 to 291 atoms): 1,714 to 13,610 s each on 16 vCPUs (AMD EPYC, Intel Xeon).", "r²SCAN+rVV10 force constants by finite differences in the DFT code, 2 runs (3 to 21 atoms): 57 to 1,982 s each on 8 vCPUs (AMD EPYC, Intel Xeon)."]}